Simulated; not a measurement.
{"formula": "PdPtCu3", "space_group": "C2/m", "property": "orbital make-up of the electronic states", "method": {"name": "r²SCAN, with Löwdin's projections of the states", "program": "our DFT code", "known_error": "In our tests on 61 crystals, our DFT code and VASP agreed within 0.05 eV on a centre and 1 point on a share nine times in ten, but another choice of orbitals often changes a share by 10 to 60% of itself, and typically moves a centre by 0.1 eV, or by 0.3 for an early metal's d and 0.7 for a metal's p."}, "notes": ["Our DFT code projects the states on free atoms' orbitals, made orthogonal by Löwdin's method, and our own script averages over energy, so counts and shares are approximate.", "A shell's centre is the mean energy of the middle 80% of its filled states, over all its element's atoms, and its marks are the means around their 10% and 90% points. Its count includes its share of the bonds, so a formally empty shell has one too.", "Energies are from the Fermi level, and states are counted down to −12 eV. A shell may have gaps between its marks, so its centre is a mean and needn't be a level. Weight in a distant band can pull a mark far out, and the centre too.", "Densities of states are of both spins, and are converged to about 5%, except beside narrow peaks and in dips. Those at the Fermi level are averaged over about 0.1 eV, so beside a steep edge they take in its tail.", "The rest of the states lies in shells that aren't named, such as most elements' outer s, or in no orbital, as between the atoms. Most metals' empty p shells aren't projected on, so their neighbours' counts and shares take in part of that weight.", "These states are calculated without spin–orbit coupling, which would split Pt 5d."], "values": {"filled_shells": {"Pd 4d": {"electrons_per_atom": 9.4, "centre_eV": -2.88, "lower_mark_eV": -5.0, "upper_mark_eV": -0.8}, "Pt 5d": {"electrons_per_atom": 9.2, "centre_eV": -3.16, "lower_mark_eV": -5.5, "upper_mark_eV": -0.7}, "Cu 3d": {"electrons_per_atom": 9.8, "centre_eV": -2.49, "lower_mark_eV": -4.2, "upper_mark_eV": -1.1}}, "states_at_the_fermi_level_per_eV_per_atom": 0.41, "mean_states_per_eV_per_atom_in_ranges_from_the_fermi_level": {"−1.5 to 0 eV": 1.45, "−0.3 to 0 eV": 0.43, "0 to 0.3 eV": 0.37, "0 to 1.5 eV": 0.3}, "shares_at_the_fermi_level_percent": {"Pt 5d": 31, "Cu 3d": 21, "Pd 4d": 20, "the rest": 28}, "states_at_the_fermi_level_per_eV_per_atom_of_its_element": {"Pd 4d": 0.41, "Pt 5d": 0.62, "Cu 3d": 0.14}}, "structure": {"cell": {"a": 13.175, "b": 3.815, "c": 5.237, "beta": 98.15}, "sites": [["Pd", "4i", 0.1005, 0, 0.0333], ["Pt", "4i", 0.3002, 0, 0.6545], ["Cu", "4i", 0.0954, 0, 0.5388], ["Cu", "4i", 0.3029, 0, 0.1578], ["Cu", "4i", 0.4997, 0, 0.2579]], "relaxed_in": "r²SCAN", "starting_structure": "a calculated one from the Alexandria database"}, "ground_state": {"method": "r²SCAN", "program": "our DFT code", "energy_above_hull_meV_per_atom": 26, "magnetic_order": "none"}, "notes_on_the_results": {"notes": ["Within 1.5 eV of the Fermi level the density of states, per eV and atom and averaged over about 0.1 eV, is highest (2.61) at the lower end of that range. Within 1.5 eV of the Fermi level it is lowest (0.26) at the upper end of that range."]}, "run_times": {"this_property": ["Our DFT code, r²SCAN single point with density of states (10 atoms, 700 k-points, 4,212-point k-mesh for the density of states): 79 s on 16 vCPUs (AMD EPYC)."]}}